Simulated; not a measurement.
{"formula": "Sc3RuZn2", "space_group": "P4/mmm", "property": "surface energy and work function", "of": {"face": "(1 0 0)", "terminations": ["3 Sc, with RuZn2 at 1.64 Å beneath it as cut", "RuZn2, with 3 Sc at 1.64 Å beneath it as cut"]}, "method": {"name": "r²SCAN on a slab", "program": "dft", "known_error": "In our r²SCAN tests, work functions were 0.2 eV too low on average and up to 0.7 (37 faces of 16 crystals), and five elements' mean surface energies within 21% of measurement; compounds' are untested."}, "notes": ["The surface stress is rough: in our test on one face of a metal, it went from 0.8 to 1.9 N/m with the mesh and the thickness.", "The cut breaks 24.6 Sc–Zn (2.89 Å), 12.3 Sc–Ru (2.77 Å), 9.2 Sc–Sc (3.28 Å) and 6.1 Zn–Zn (3.28 Å) bonds per nm², for the two new faces together.", "The slab's two sides differ, so its energy and stress are their means, and any pair of numbers is in the order of the terminations.", "The slab is bare and stoichiometric. A learned potential (PET-OMat) chose its cut and starting positions, from which r²SCAN relaxed it, with its middle held. A reconstruction may have been missed, and no other thickness was tried."], "values": {"mean_surface_energy_J_per_m2": 1.81, "work_function_eV": [3.24, 4.09], "mean_tensile_surface_stress_averaged_over_directions_N_per_m": 1.5, "outer_atoms_move_out_from_slab_middle_A": [{"Sc": -0.1}, {"Ru": -0.3, "Zn": 0.11}]}, "structure": {"cell": {"a": 3.282, "c": 9.913}, "sites": [["Sc", "1a", 0, 0, 0], ["Sc", "2g", 0, 0, 0.3475], ["Ru", "1d", 0.5, 0.5, 0.5], ["Zn", "2h", 0.5, 0.5, 0.173]], "relaxed_in": "r²SCAN", "starting_structure": "a calculated one from the Alexandria database", "slab": {"atoms": 30, "thickness_A": 16.4, "surface_cell": {"a": 3.28, "b": 9.91, "gamma": 90.0}}}, "ground_state": {"method": "r²SCAN", "program": "dft", "energy_above_hull_meV_per_atom": 0, "magnetic_order": "none"}, "notes_on_the_results": {"notes": ["Another cut of this face gives 1.84 J/m²."]}, "run_times": {"this_property": ["The learned potential PET-OMat, first guess at the structure, which DFT may not use (6 atoms): 7 s on 4 vCPUs (AMD EPYC).", "The learned potential PET-OMat, screening and relaxations of candidate slabs, 3 runs (at most 112 atoms): from 36 s (1 face) to 3.6 min (14 faces) on 16 vCPUs, summing to 5.1 min.", "r²SCAN relaxation in a fixed cell, 4 runs (cell with vacuum): from 16 s (12 atoms, 121 k-points, 4 steps) to 2.2 min (60 atoms, 22 k-points, 6 steps) on 16 vCPUs, summing to 3.7 min.", "r²SCAN single point, 4 runs: from 25 s (6 atoms, 2,023 k-points) to 73 s (12 atoms, 289 k-points, cell with vacuum) on 4 vCPUs (Intel Xeon), summing to 3.2 min.", "r²SCAN single point, 4 runs: from 18 s (12 atoms, 1,020 k-points) to 97 s (60 atoms, 51 k-points, cell with vacuum) on 16 vCPUs (Intel Xeon), summing to 4.5 min.", "Together these used 3.8 vCPU-hours.", "These runs were for 4 cuts of its faces together."]}}